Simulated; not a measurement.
{"formula": "Sc3AsS2", "space_group": "P-3m1", "property": "optical response and colour of a metal", "method": {"name": "r²SCAN", "program": "dft", "known_error": "In our tests on 21 metals, its reflectance near 633 nm missed the measured one by 4 percentage points in the median, but by 19 to 28 in copper, TiN and AuAl₂, and in an earlier test by 38 in VN."}, "notes": ["The spectrum is that of independent particles, without local fields or spin–orbit coupling. The free electrons' damping isn't calculated, but taken as 0.1 eV. The transitions between bands are smeared by 0.1 eV, and their lifetimes, which would smooth peaks and dips, are left out.", "A reflectance is a flat surface's at normal incidence, and the colour is that of its mirror reflection in daylight. They and ε are means over polarisations. The film is free-standing and has that mean ε, and the sunlight is AM1.5G. The sphere is far smaller than the wavelength, and a value for a range is a mean over photon energy. The dip is the lowest clear local minimum from 390 to 750 nm, and its place is only rough.", "The lowest plasmon is taken as the first energy at which ε₁ rises through zero with an ε₂ under 2, or under 5 if that zero is sharp. The strongest peak of energy loss can lie far higher. Over 8 eV ε₁ often grazes zero, so the plasmon can be many eV wide, and another zero could have counted. Its energy hasn't been tested against measurement."], "values": {"unscreened_plasma_energy_of_free_electrons_eV": 5.01, "least_unscreened_plasma_energy_over_polarisations_eV": 4.62, "polarisation_of_plasmon_and_onset": "across c", "lowest_plasmon_eV": 18.87, "interband_onset_eV": null, "reflectance_percent": {"450 nm": 27, "550 nm": 26, "633 nm": 19, "650 nm": 19}, "permittivity_at_633_nm": {"ε1": 2.2, "ε2": 3.7}, "dip_in_reflectance": {"wavelength_nm": 660, "reflectance_percent": 19}, "interband_ε2": {"0.5 eV": 23, "0.75 eV": 6.0, "1 eV": 2.9, "1.25 eV": 1.9, "1.5 eV": 1.8, "2 eV": 3.5, "3 eV": 5.3, "5 eV": 6.1}, "colour_CIELAB": {"L*": 57, "a*": -8, "b*": -3, "C*": 8}, "sunlight_absorbed_by_an_opaque_piece_percent": 48, "daylight_through_a_10_nm_film_percent": 59, "width_of_hyperbolic_range_eV": 0.0, "absorption_of_a_small_sphere_in_water_um2_per_um3": {"400 to 700 nm": 19, "700 to 1350 nm": 22}, "mean_interband_ε2_from_800_to_2500_nm": 4.9}, "structure": {"cell": {"a": 3.751, "c": 9.17}, "sites": [["Sc", "1a", 0, 0, 0], ["Sc", "2d", "1/3", "2/3", 0.3289], ["As", "1b", 0, 0, 0.5], ["S", "2d", "1/3", "2/3", 0.838]], "relaxed_in": "r²SCAN", "starting_structure": "a calculated one from the Open Quantum Materials Database"}, "ground_state": {"method": "r²SCAN", "program": "dft", "energy_above_hull_meV_per_atom": 13, "magnetic_order": "none"}, "notes_on_the_results": {"notes": ["The free electrons' plasma energy is 5.01 eV (5.2 across c and 4.6 along c). The plasmon is given for light polarised across c, where the crystal conducts best. That polarisation's ε₁ first rises through zero at 1.76 eV, but with an ε₂ of 3.0 that is too damped to count as a plasmon. With such a loss a zero counts only if its width is under a fifth of its energy, and this one's width is 0.45 eV. The lowest zero that is sharp, or has little loss, is the plasmon at 18.87 eV. By axis, the lowest plasmons are: none under 8 eV (a zero at 1.76 eV is too damped) across c and 1.78 eV along c.", "Up to 8 eV, the mean ε₂ of the transitions between bands has a local peak of 8.2 at 5.6 eV. For light polarised across c, the ε₂ of the transitions between bands is already over 1 at 0.3 eV, the lowest energy that is looked at, so no onset is given. A clear window, in which it stays under 1 just above the plasmon, is looked for only where the plasmon lies under 5 eV.", "At 633 nm, depending on the polarisation, it reflects 17% across c and 22% along c, a contrast of 4 points by the unrounded values.", "Between 0.5 and 5 eV, a small sphere of it in water absorbs with its most prominent peak at 1.56 eV, where its cross-section for each volume is 63 μm² per μm³ and ε is −4.1 + 2.5i for the polarisation that absorbs most. The sphere's plasmon needs ε₁ near −3.5 and a small ε₂.", "From 7.69 eV to 7.88 eV, ε₁ is negative for one polarisation and positive for another, and that is the widest of several such stretches. But to count as hyperbolic it has to be larger in size than ε₂ in both, and no such range is 0.05 eV wide. Within that stretch it comes nearest at 7.76 eV, where ε is −0.20 + 5.5i across c and 0.29 + 4.8i along c.", "The remaining notes are on the crystal's structure and ground state.", "Another structure of this formula, one from Alexandria in space group Immm, lies 7 meV per atom below the crystal."]}, "run_times": {"this_property": ["r²SCAN single point with independent-particle optics (6 atoms, 576 k-points, 49 empty bands): 14 min on 4 vCPUs (AMD EPYC)."]}}